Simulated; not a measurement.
{"formula": "YAlWO6", "space_group": "P-31c", "property": "band gap under pressure", "method": {"name": "r²SCAN, from cells of slightly less and more volume with the shape and atoms relaxed, at 0 K", "program": "dft", "known_error": "In our tests of r²SCAN on nine mostly stiff crystals without moments, the gap's dE/d ln V was on average 1.0 eV from the measured one and its dE/dP 7 meV per GPa, though a soft crystal's error per GPa can be many times that."}, "notes": ["The slopes leave out spin–orbit coupling, which can change them.", "The remaining notes are on the crystal's structure and ground state.", "In a wide-gap oxide of Ti, V, Nb, Ta, Mo or W, the gap in r²SCAN is typically 0 to 15% below the measured edge of absorption, by our tests."], "structure": {"cell": {"a": 5.009, "c": 9.733}, "sites": [["Y", "2b", 0, 0, 0], ["Al", "2c", "1/3", "2/3", 0.25], ["W", "2d", "2/3", "1/3", 0.25], ["O", "12i", 0.0024, 0.3674, 0.1421]], "relaxed_in": "r²SCAN", "starting_structure": "a calculated one from the Alexandria database"}, "values": {"gap_slope_with_pressure_meV_per_GPa": 9.4, "gap_slope_with_log_volume_eV": -1.56, "least_direct_gap_slope_with_log_volume_eV": -1.68, "hydrostatic_bulk_modulus_GPa": 166}, "ground_state": {"method": "r²SCAN", "program": "dft", "energy_above_hull_meV_per_atom": 28, "band_gap_eV": 3.55, "band_gap_with_spin_orbit_eV": 3.47, "magnetic_order": "none"}, "notes_on_the_results": {"notes": ["With 2% less and more volume (steps of 0.02 in ln V), and the shape and atoms relaxed, the pressure changes by +3.45 and −3.17 GPa, which is a bulk modulus of 166 GPa. Each 1% of volume changes a by 0.23% and c by 0.54%.", "The r²SCAN gap changes by +31 meV when squeezed and by −31 meV when stretched, so dE/d ln V is −1.56 eV and dE/dP is 9.4 meV per GPa.", "The least direct gap changes by +34 meV when squeezed and by −33 meV when stretched, so its dE/d ln V is −1.68 eV and its dE/dP is 10.1 meV per GPa."]}, "run_times": {"this_property": ["r²SCAN relaxation in a fixed cell, 5 runs (18 atoms, 256 k-points): from 8 s (1 step) to 15 s (4 steps) on 16 vCPUs (AMD EPYC), summing to 55 s.", "r²SCAN single point with band energies, 3 runs (18 atoms, 48 k-points, bands at 30 k-points): 11 to 13 s each on 4 vCPUs (AMD EPYC), summing to 35 s.", "Together these used 17 vCPU-minutes."]}}